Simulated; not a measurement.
{"formula": "BaSr2As2", "space_group": "P-3m1", "property": "point defect", "of": {"defect": "C on As's site"}, "method": {"name": "r²SCAN+rVV10 supercell at one k-point, searched from several starting structures in PBEsol, corrected for its size, and set against HSE06's band edges", "program": "VASP 6.6.1, with our DFT code for the band edges and the permittivity, and pydefect 0.10.1 for the correction", "known_error": "Twenty-four acceptors' levels were 0.26 eV from measured ones on average, and mostly too deep; formation energies were 0.5 eV off for Schottky and Frenkel pairs, nearly all in halides, and a like calculation of neutral oxygen vacancies was 0.8 eV off."}, "notes": ["Charges from +3 to −1 were calculated, in a supercell of 50 atoms whose images lie 11.9 Å apart. There, at one mean-value k-point, away from Γ, VASP relaxed 19 defect structures with PBEsol, and then, with r²SCAN+rVV10, the best at each charge that the defect held. A relaxation stops, often at its first step in the second functional, once it is predicted to gain under 4 meV more in the first or 8 meV in the second, and that gain is counted. One that runs out of steps may have up to 50 meV left. The size correction (after Kumagai and Oba) uses a static permittivity of 13.6 to 15.8 by axis.", "Each charge's spin was chosen at a k-point that splits degenerate levels, and in PBEsol unless another came close there, so a higher one may be the true one. Only the nearest neighbours are listed, so longer bonds may be left out.", "The remaining notes are on the crystal's structure and ground state.", "The gap in r²SCAN+rVV10 is typically 20 to 30% too narrow, by our tests."], "caution": "Some of these results are doubtful; see the notes after them.", "values": {"stable_charges": null, "transition_levels": null, "formation_energy_with_fermi_level_at_valence_band_top_eV": null, "formation_energy_with_fermi_level_in_mid_gap_eV": null}, "structure": {"cell": {"a": 5.116, "c": 7.905}, "sites": [["Ba", "1a", 0, 0, 0], ["Sr", "2d", "1/3", "2/3", 0.3496], ["As", "2d", "1/3", "2/3", 0.7591]], "relaxed_in": "r²SCAN+rVV10", "starting_structure": "a calculated one from the Alexandria database"}, "ground_state": {"method": "r²SCAN+rVV10", "program": "our DFT code", "energy_above_hull_meV_per_atom": 2, "magnetic_order": "none"}, "notes_on_the_results": {"notes": ["The band edges are HSE06's, by our DFT code, 2.0 eV apart. Aligned by the mean electrostatic potential, HSE06's valence-band top lies 0.21 eV below r²SCAN+rVV10's, and its conduction-band bottom 0.15 eV above r²SCAN+rVV10's, whose gap is 1.67 eV with the supercell's settings. Unless it is said below, a deep level stays put while those edges move, so its depth changes by that edge's shift.", "The defect's levels aren't settled, since at a charge of +3 the whole cell rearranged. Started from the same rearrangement, the perfect supercell gains nothing that matters in PBEsol, so the rearrangement is the defect's own, and reaches too far for this cell.", "The study goes on without counting those runs of the defect, so none of the numbers below is settled. As the Fermi level rises through the gap, the defect's charge goes from +2 to +1, then 0, then −1. (+2/+1) lies 0.01 eV above the valence-band top and 2.01 eV below the conduction-band bottom. (+1/0) lies 0.73 eV above the valence-band top and 1.29 eV below the conduction-band bottom. (0/−1) lies 1.40 eV above the valence-band top and 0.63 eV below the conduction-band bottom. A missing state could only deepen the acceptor level.", "At a charge of −1, it has 4 Sr at 2.59 to 2.64 Å, where As had 4 Sr at 3.08 to 3.24 Å and 3 Ba at 3.51 Å (of which 3 Ba are now 3.87 to 4.05 Å away), and lies 0.6 Å off the site. At a charge of 0, with one unpaired electron and 75% of the atoms' spin on one C, it has 4 Sr at 2.49 to 2.73 Å, where As had 4 Sr at 3.08 to 3.24 Å and 3 Ba at 3.51 Å (of which 3 Ba are now 4.03 to 4.16 Å away), and lies 0.7 Å off the site. At a charge of +1, with two unpaired electrons and 79% of the atoms' spin on one C, it has 4 Sr at 2.66 to 2.81 Å, where As had 4 Sr at 3.08 to 3.24 Å and 3 Ba at 3.51 Å (of which 3 Ba are now 4.08 to 4.18 Å away), and lies 0.6 Å off the site. At a charge of +2, with three unpaired electrons and 75% of the atoms' spin on one C, it has 4 Sr at 2.74 to 2.89 Å, where As had 4 Sr at 3.08 to 3.24 Å and 3 Ba at 3.51 Å (of which 3 Ba are now 4.42 to 4.52 Å away), and lies 1.1 Å off the site, and one Sr atom has moved 0.7 Å away from the defect's site.", "Formation energy, not settled: 3.38 eV with the Fermi level in mid-gap (2.64 eV at the valence-band top and 2.75 eV at the conduction-band bottom), under the conditions of growth that favour the defect most, with chemical potentials, counted from the elements at 0 K, of −0.05 eV for C and −2.18 eV for As, in equilibrium with solid Ba₃As₂ (structure by analogy), solid Ba₂₀As₁₃ from the Materials Project and solid BaC₆ from the Materials Project. These energies put the crystal 2 meV per atom above its competing phases of other formulas, which is within the functional's error, so it is taken as level with them, which narrows the chemical potentials' range or fixes them.", "At a charge of −1 the defect can capture a hole from the valence-band top, which frees 1.40 eV. Its luminescence isn't settled, since its levels aren't, so these numbers are only for information. The atoms then move, by 3.6 amu^½ Å in mass-weighted distance, and give 0.33 eV to phonons, so the emission peaks at 1.07 eV. Of that relaxation, 0.14 eV is the correction for the cell's size, mostly for the ions' polarisation beyond it. The motion and its forces are only those within the cell. By the forces that set off that motion, the phonons' mean energy is 26 meV, and so the Huang–Rhys factor is 13. That makes the band 0.22 eV wide at half its height in the cold, and 0.32 eV at 300 K. The two states' parabolas cross 0.85 eV up, which is the classical barrier to capture without light. Any error in HSE06's gap passes into these energies.", "At a charge of +3 at least one starting structure didn't settle, or rearranged the whole cell, and is left out. That near the valence-band top, and at so high a charge, (+2/+1) may not lie in the gap at all, given the error of the correction for the cell's size.", "These further numbers aren't settled. Another state at a charge of +3 isn't counted, since the whole cell rearranged. If it is counted, then by r²SCAN+rVV10's own states, at +3, +2, +1, 0 and −1, the uncounted state at a charge of +3 misses being stable by 0.06 eV."]}, "run_times": {"this_property": ["Our DFT code, r²SCAN single point, 2 runs (5 atoms): 7 s (75 k-points) and 9 s (288 k-points) on 4 vCPUs (AMD EPYC).", "Our DFT code, r²SCAN single point with band energies, 4 runs (5 atoms, 75 k-points): from 8 s (bands at 21 k-points) to 12 s (bands at 61 k-points) on 4 vCPUs (AMD EPYC), summing to 38 s.", "Our DFT code, HSE06 single point with band energies (5 atoms, 75 k-points, bands at 3 k-points): 32 s on 16 vCPUs (AMD EPYC).", "Our DFT code, r²SCAN single point with band energies (5 atoms, 144 k-points, bands at 4 k-points): 6 s on 4 vCPUs (AMD EPYC).", "Our DFT code, r²SCAN DFPT Γ-point phonons, permittivity and Born charges with their ground state (5 atoms, 108 k-points, further k-points of its own for the field's response): 24 s on 16 vCPUs (AMD EPYC).", "pydefect, finite-size charge corrections, 22 runs: 2 to 3 s each on 4 vCPUs, summing to 52 s.", "Its runs, timed or not, include those on the perfect crystal, and any on an element, but not those behind its hull of competing phases."]}}